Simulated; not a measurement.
{"formula": "SrMg3Pt", "space_group": "P2_1/m", "property": "orbital make-up of the electronic states", "method": {"name": "r²SCAN, with Löwdin's projections of the states", "program": "our DFT code", "known_error": "In our tests on 61 crystals, our DFT code and VASP agreed within 0.05 eV on a centre and 1 point on a share nine times in ten, but another choice of orbitals often changes a share by 10 to 60% of itself, and typically moves a centre by 0.1 eV, or by 0.3 for an early metal's d and 0.7 for a metal's p."}, "notes": ["Our DFT code projects the states on free atoms' orbitals, made orthogonal by Löwdin's method, and our own script averages over energy, so counts and shares are approximate.", "A shell's centre is the mean energy of the middle 80% of its filled states, over all its element's atoms, and its marks are the means around their 10% and 90% points. Its count includes its share of the bonds, so a formally empty shell has one too.", "Energies are from the Fermi level, and states are counted down to −12 eV. A shell may have gaps between its marks, so its centre is a mean and needn't be a level. Weight in a distant band can pull a mark far out, and the centre too.", "Densities of states are of both spins, and are converged to about 5%, except beside narrow peaks and in dips. Those at the Fermi level are averaged over about 0.1 eV, so beside a steep edge they take in its tail.", "The empty d shell of Sr is projected on for the shares, and not for the counts.", "The d shell of Sr is wide enough to take in part of the neighbours' states, so its weight at the Fermi level can be too high.", "These states are calculated without spin–orbit coupling, which would split Pt 5d."], "caution": "Some of these results are doubtful; see the notes after them.", "structure": {"cell": {"a": 5.897, "b": 6.168, "c": 7.35, "beta": 112.53}, "sites": [["Sr", "2e", 0.0762, 0.25, 0.3789], ["Mg", "2e", 0.0408, 0.25, 0.876], ["Mg", "4f", 0.4714, 0.504, 0.209], ["Pt", "2e", 0.6581, 0.25, 0.5366]], "relaxed_in": "r²SCAN", "starting_structure": "a calculated one from the Alexandria database"}, "values": {"filled_shells": {"Pt 5d": {"electrons_per_atom": 9.5, "centre_eV": -3.13, "lower_mark_eV": -3.9, "upper_mark_eV": -2.2}}, "states_at_the_fermi_level_per_eV_per_atom": 0.43, "mean_states_per_eV_per_atom_in_ranges_from_the_fermi_level": {"−1.5 to 0 eV": 0.38, "−0.3 to 0 eV": 0.43, "0 to 0.3 eV": 0.49, "0 to 1.5 eV": 0.48}, "shares_at_the_fermi_level_percent": {"Sr 4d": 29, "Pt 5d": 6, "the rest": 65}, "states_at_the_fermi_level_per_eV_per_atom_of_its_element": {"Sr 4d": 0.62, "Pt 5d": 0.14}}, "ground_state": {"method": "r²SCAN", "program": "our DFT code", "energy_above_hull_meV_per_atom": 83, "magnetic_order": "none"}, "notes_on_the_results": {"notes": ["Within 1.5 eV of the Fermi level the density of states, per eV and atom and averaged over about 0.1 eV, is highest (0.62) at +0.50 eV. Within 1.5 eV of the Fermi level it is lowest (0.32) at −1.05 eV.", "The rest of the states lies in shells that aren't named, such as most elements' outer s, or in no orbital, as between the atoms. At the Fermi level it is so large that the named shells are a poor description. Most metals' empty p shells aren't projected on, so their neighbours' counts and shares take in part of that weight."]}, "run_times": {"this_property": ["Our DFT code, r²SCAN single point with density of states, 2 runs (10 atoms, 252 k-points, 1,320-point k-mesh for the density of states): 36 to 54 s each on 16 vCPUs (AMD EPYC).", "Of these, the runs added for the analysis of the shells (methods run: r²SCAN) used 9.6 vCPU-minutes.", "Of these, the runs added for the analysis of the Fermi level (methods run: r²SCAN) used 14 vCPU-minutes.", "A calculation may also rest on runs that weren't added for it."]}}